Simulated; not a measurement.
{"formula": "LaCu4Ga", "space_group": "F-43m", "property": "band gap under pressure", "method": {"name": "r²SCAN, from cells of slightly less and more volume with the shape and atoms relaxed, at 0 K", "program": "dft", "known_error": "In our tests of r²SCAN on nine mostly stiff crystals without moments, the gap's dE/d ln V was on average 1.0 eV from the measured one and its dE/dP 7 meV per GPa, though a soft crystal's error per GPa can be many times that."}, "notes": ["The remaining notes are on the crystal's structure and ground state.", "In an intermetallic compound, boride, carbide or silicide of a transition metal, the gap in r²SCAN can be too wide as well as too narrow."], "caution": "Some of these results are doubtful; see the notes after them.", "structure": {"cell": {"a": 7.232}, "sites": [["La", "4a", 0, 0, 0], ["Cu", "16e", 0.6232, 0.6232, 0.6232], ["Ga", "4c", 0.25, 0.25, 0.25]], "relaxed_in": "r²SCAN", "starting_structure": "a calculated one from the Alexandria database"}, "values": {"gap_slope_with_pressure_meV_per_GPa": -12.6, "gap_slope_with_log_volume_eV": 1.31, "least_direct_gap_slope_with_log_volume_eV": -0.87, "hydrostatic_bulk_modulus_GPa": 104}, "ground_state": {"method": "r²SCAN", "program": "dft", "energy_above_hull_meV_per_atom": 83, "band_gap_eV": 0.13, "magnetic_order": "none"}, "notes_on_the_results": {"notes": ["With 1% less and more volume (steps of 0.01 in ln V), and the shape and atoms relaxed, the pressure changes by +1.06 and −1.01 GPa, which is a bulk modulus of 104 GPa.", "The r²SCAN gap changes by −13 meV when squeezed and by +13 meV when stretched, so dE/d ln V is 1.31 eV and dE/dP is −12.6 meV per GPa.", "The least direct gap changes by +9 meV when squeezed and by −9 meV when stretched, so its dE/d ln V is −0.87 eV and its dE/dP is 8.3 meV per GPa.", "A slope of under 1 eV in the volume is within the method's error, so even its sign is unsure.", "The remaining notes are on the crystal's structure and ground state.", "Another structure of this formula, one built by analogy with a form of CeCu₄Ga, in space group Cmmm, lies 76 meV per atom below the crystal."]}, "run_times": {"this_property": ["r²SCAN relaxation in a fixed cell, 3 runs (6 atoms, 432 k-points): from 12 s (1 step) to 16 s (3 steps) on 4 vCPUs (Intel Xeon), summing to 41 s.", "r²SCAN single point with band energies, 3 runs (6 atoms, 6×6×6 k-mesh, bands at 70 k-points): 14 s each on 4 vCPUs (Intel Xeon), summing to 42 s.", "Together these used 5.5 vCPU-minutes."]}}